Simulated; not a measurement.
{"formula": "LaPS4", "space_group": "P2_1/c", "property": "effective masses", "method": {"name": "r²SCAN+rVV10 without spin–orbit coupling or phonons, as the bare bands' conductivity masses, averaged over each edge's carriers at 300 K", "program": "The DFT code and BoltzTraP2 26.3.1", "known_error": "In our tests against HSE06 with spin–orbit coupling, r²SCAN's mean masses were 8% off for the electrons of 12 semiconductors and 13% off for the holes of nine, which were mostly too light."}, "notes": ["The layers lie in the bc plane.", "A carrier's mass is the harmonic mean over directions.", "The distance to the next band is the least at one k-point, among the states within 0.1 eV of the edge.", "Coordinates of k are in the reciprocal axes of the conventional cell.", "The remaining notes are on the crystal's structure and ground state.", "The gap in r²SCAN+rVV10 is typically 20 to 30% too narrow, by our tests."], "caution": "The crystal's structure or ground state is in some doubt; see the notes after the results.", "values": {"electron_mass_mₑ": 1.2, "electron_masses_by_direction_mₑ": {"at 7° from c": 0.97, "along b": 1.1, "at 7° from the normal to the bc plane": 1.8}, "electron_mass_within_layers_mₑ": 1.0, "electron_density_of_states_mass_mₑ": 1.2, "effective_density_of_conduction_states_at_300_K_per_cm3": 3.1e+19, "conduction_bottom_at": "Γ", "distance_to_the_next_conduction_band_eV": 0.12, "hole_mass_mₑ": 1.5, "hole_masses_by_direction_mₑ": {"along b": 0.79, "at 9° from the normal to the ab plane": 1.8, "at 9° from a": 5.8}, "hole_mass_within_layers_mₑ": 1.2, "hole_density_of_states_mass_mₑ": 2.7, "effective_density_of_valence_states_at_300_K_per_cm3": 1.1e+20, "valence_top_at": "near k = (0.43, 0, −0.49)", "distance_to_the_next_valence_band_eV": 0.0}, "structure": {"cell": {"a": 8.713, "b": 6.448, "c": 13.427, "beta": 124.96}, "sites": [["La", "4e", 0.074, 0.2166, 0.1657], ["P", "4e", 0.212, 0.2377, 0.4657], ["S", "4e", 0.068, 0.751, 0.5951], ["S", "4e", 0.2487, 0.5249, 0.8962], ["S", "4e", 0.2548, 0.0232, 0.8837], ["S", "4e", 0.3857, 0.2484, 0.1473]], "relaxed_in": "r²SCAN+rVV10", "starting_structure": "a guess, made by putting other elements into another crystal's structure, and relaxing or resizing it with learned potentials"}, "ground_state": {"method": "r²SCAN+rVV10", "program": "dft", "energy_above_hull_meV_per_atom": 51, "magnetic_order": "none"}, "notes_on_the_results": {"notes": ["The remaining notes are on the crystal's structure and ground state.", "The crystal lies 51 meV per atom above another structure of this formula, one from the Materials Project in space group I4_1/acd."]}, "run_times": {"this_property": ["r²SCAN+rVV10 single point with band energies, 5 runs (24 atoms, 18 k-points): from 22 s (bands at 30 k-points) to 53 s (bands at 320 k-points) on 16 vCPUs, summing to 3.0 min.", "r²SCAN+rVV10 single point with band energies (24 atoms, 18 k-points, bands at 1 k-point): 34 s on 4 vCPUs (Intel Xeon).", "BoltzTraP2, band interpolation and Boltzmann transport (24 atoms, 8 bands, 449 irreducible k-points): 3 s on 4 vCPUs (AMD EPYC).", "Together these used 50 vCPU-minutes."]}}